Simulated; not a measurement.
{"formula": "Sc3MgN", "space_group": "P2_1/m", "property": "magnetic moments under pressure", "method": {"name": "r²SCAN, from cells of slightly less and more volume with the shape and atoms relaxed, at 0 K", "program": "dft", "known_error": "In our tests of r²SCAN on three strongly magnetic metals, the net moment's fall with pressure was within 12% of the measured one in two of them, but three times too small in YFe₂, and in 29 crystals whose d ln m/d ln V was 1 or more, another meta-GGA found no magnetic order in half, and typically differed by a factor of two in the rest."}, "notes": ["The remaining notes are on the crystal's structure and ground state.", "r²SCAN can give a metal moments that are too large, or that the real one lacks, and can choose the wrong order."], "structure": {"cell": {"a": 5.589, "b": 3.233, "c": 10.712, "beta": 98.4}, "sites": [["Sc", "2e", 0.0354, 0.25, 0.3786], ["Sc", "2e", 0.62, 0.25, 0.1154], ["Sc", "2e", 0.8883, 0.25, 0.8854], ["Mg", "2e", 0.4621, 0.25, 0.6247], ["N", "2e", 0.254, 0.25, 0.001]], "relaxed_in": "r²SCAN", "starting_structure": "a calculated one from the Alexandria database"}, "values": {"log_moment_slope_with_log_volume": 0.47, "hydrostatic_bulk_modulus_GPa": 71.7}, "ground_state": {"method": "r²SCAN", "program": "dft", "energy_above_hull_meV_per_atom": 73, "magnetic_order": "antiferromagnetic"}, "notes_on_the_results": {"notes": ["With 2% less and more volume (steps of 0.02 in ln V), and the shape and atoms relaxed, in the same magnetic order, the pressure changes by +1.49 and −1.38 GPa, which is a bulk modulus of 71.7 GPa. Each 1% of volume changes a by 0.30%, b by 0.29% and c by 0.42%, and the angles too.", "The integral of the spin density's size, which is 0.31 μB per atom, changes by −0.96% when squeezed and by +0.93% when stretched, so d ln m/d ln V is 0.47.", "The remaining notes are on the crystal's structure and ground state.", "The crystal lies 73 meV per atom above another structure of this formula, one from Alexandria in space group Pm-3m."]}, "run_times": {"this_property": ["r²SCAN relaxation in a fixed cell, 7 runs (20 atoms, 252 k-points, spin-polarised): from 1.8 min (2 steps) to 3.9 min (4 steps) on 16 vCPUs (Intel Xeon), summing to 21 min."]}}